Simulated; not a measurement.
{"subject": "A step of wet etching: the Si–Si bond of SiF₂–Si on an edge of a ten-atom cage cut from silicon and capped with H, as on a (100) face, attacked in water by ClO⁻, as an oxidant, with 3 further water molecules", "context": "The cluster is a free molecule that stands for one site of silicon, with no lattice to hold it. The etchant is met in alkaline hypochlorite. Clusters and etchants are crossed systematically, so this needn't be a workable etch, and one step's rate isn't a film's etch rate.", "cluster_smiles": "F[Si:1]1(F)[SiH]2[SiH2][SiH]3[SiH2][SiH]([SiH2]2)[SiH2][SiH:2]1[SiH2]3", "etchant_smiles": "[O-:3][Cl:4]", "numbered_atoms": "1 is the centre, 2 leaves it, and 3 or an atom like it attacks, and parts from 4. Protons on N, O, S and halogens are free to move, so the names are of the starting forms.", "total_charge": -1, "method": {"search": "A learned potential (OrbMol-v2), with a correction for the solvent that we fitted to DFT, searched at random for the complexes, intermediates and saddles, with protons passing directly or by way of the other molecules. It kept only paths on which the named etchant breaks the named bond, though a water may bind the centre too, and which leave the cluster's other bonds whole. So an attack by another of the molecules, on another bond or on a capping group may be faster. Most of that search ran on a quicker network that we taught to copy the potential, which then refined the lowest. All structures are closed shells, so no path by way of radicals, or of the solid's own electrons and holes, was searched.", "structures_and_vibrations": "B3LYP-D4 in PySCF, in a C-PCM continuum of water with SMD's radii (but at least 2 Å for metals), then converged the lowest candidates, followed each saddle downhill to both its ends by relaxations in short steps, and gave the vibrations, by differences of its forces. Its basis is def2-SVP on H to F, and def2-TZVP on heavier atoms without the main groups' f functions, with diffuse functions on N, chalcogens and halogens. Every structure, vibration and energy here is from DFT or beyond. ", "energies": "Final energies are single points by PySCF, in the def2-TZVPD basis with density fitting, in SMD's continuum of water at 25 °C, with SMD18's radii for Br and I and at least 2 Å for each metal. Elements past Kr have def2's scalar-relativistic core potentials, and there is no other relativity, no spin–orbit coupling and no counterpoise correction. The second continuum is C-PCM, with 1.2 times the van der Waals radii (1.32 Å for H, and at least 2.4 Å for metals) and no surface tensions. The values in a vacuum are on the same structures. There most ions with two or more negative charges don't bind their last electrons, which only the basis holds in. CCSD(T) is a composite estimate of its basis limit in a vacuum, with ωB97M-V's solvation energy added: Hartree–Fock in quadruple zeta, MP2's correlation extrapolated from triple and quadruple zeta (both by PySCF), and Psi4's DLPNO-CCSD(T) less its local MP2 in triple zeta, with its normal cut-offs, but for a tight one on pairs and looser ones on triples. The bases are jun-cc-pV(n+d)Z for H, B to F and Al to Cl, cc-pwCVnZ for the d block, and aug-cc-pwCVnZ less its highest diffuse shell for the heavier p block, with core potentials from Cu on. The d block's outer cores and the heavier p block's d shells are correlated, and other cores are frozen. On 14 small reactions of ours, the local approximation was 0.014 eV (0.6% of their mean size) from canonical CCSD(T) on average, and at most 0.04 eV (3%), and bound every complex a little too weakly.", "charges_and_bond_orders": "Charges, Wiberg's bond orders (both in intrinsic atomic orbitals) and frontier levels are ωB97M-V's in SMD. Atoms are numbered by their lines in that point's own structure, and angles are in degrees.", "free_energies": "A free energy adds to each method's energy the zero-point and thermal terms of a rigid rotor and harmonic oscillator, with Grimme's free-rotor entropy for soft modes, at 1 mol/L. Each state is the lowest arrangement that was found for it, with no symmetry number or entropy of conformers, so values are for one bond. Changes of conformer and of hydrogen bonds, the moves of protons away from an intermediate's centre or within the reactants' and products' complexes, and a metal's uptake of water are all taken to be fast.", "barriers_and_rates": "The barrier is the largest rise in free energy along the path, from the separate reactants, their complex, or any intermediate that is reached before that rise's top. B3LYP-D4, with estimated thermal terms, judges which minima off the path are so reached. But where such a minimum seemed deep enough to raise the barrier, and its way in lay within about 30 kJ/mol of that top, ωB97M-V at 25 °C settles it for all methods. Every method's barrier is along the path that is lowest by ωB97M-V, which needn't be its own lowest. Rates are Eyring's, with no tunnelling or recrossing. The continuum is that of pure water at 25 °C at every temperature, which is a rough stand-in for a hot or concentrated bath, and its own entropy is counted in the energy. Bringing molecules together costs a gas's entropy here, so a barrier from the separate reactants probably grows too fast with temperature, by roughly 15 kJ/mol in 100 K, and these rates give no reliable activation energy."}, "known_errors": "These calculations missed their check against measurements, in every method. On 31 measured rates of molecules in water, ωB97M-V's barriers are 13 kJ/mol (17%) off on average, which is over a hundredfold in rate. It orders 49 of 53 clearly different pairs of molecules' rates rightly, but its differences are about as far off as the measured ones are large. Against 19 etch rates of Si, Ge and their compounds, each taken as one site's barrier, it's 27 kJ/mol (30%) off, and orders only 16 of 21 clear pairs rightly, so it doesn't predict selectivities. Its 22 activation energies are 30 kJ/mol (51%) too low on average. No molecule tested an oxidation, fluoride's attack on Si, or any bond of Si or Ge but Si–O, and nothing tested HfO₂, ZrO₂, a low-k film or any III–V compound but AlN. For Si–Si and Si–H bonds, ωB97M-V's barriers are 4 kJ/mol (5%) off on average against five etch rates of silicon, in baths with no oxidant. The products' complex is the lowest oxidised form that was found, which may lie further steps beyond the last saddle. The search sought only the transfer of the oxidant's O, and not of its Cl, which may be much faster. In our own tests, three new searches in place of the one, with an earlier and less thorough way of following them up, moved 102 barriers by 4 kJ/mol (6%) on average, 13 of them by over 10, and by at most 26. Converging and vibrating the structures again in a triple-zeta basis on every atom moved 21 smaller cases' barriers by 1.2 kJ/mol (1.4%) on average, and by at most 4. The forces leave out the grid's response. Adding it, on a finer grid, moved 34 structures' free energies by 0.3 kJ/mol on average (0.4% of a typical barrier), and by at most 3.", "separate_reactants": {"about": "The zero of every level is the cluster alone at 1 mol/L, and the etchant together with its waters at 1 mol/L, each in the continuum.", "cluster": {"centre": "Si2", "centre's_charge": 1.21, "centre's_neighbours": [{"atoms": "Si2–Si11", "group": "SiH(Si)(Si), which leaves", "length_ang": 2.346, "bond_order": 0.93, "charge": -0.04}, {"atoms": "Si2–F1", "group": "F", "length_ang": 1.63, "bond_order": 0.63, "charge": -0.58, "hydrogen_bonds_accepted": 0, "angle_from_the_leaving_atom": 110}, {"atoms": "Si2–F3", "group": "F", "length_ang": 1.63, "bond_order": 0.63, "charge": -0.58, "hydrogen_bonds_accepted": 0, "angle_from_the_leaving_atom": 110}, {"atoms": "Si2–Si4", "group": "SiH(Si)(Si)", "length_ang": 2.348, "bond_order": 0.93, "charge": -0.04, "angle_from_the_leaving_atom": 115}], "highest_filled_eV": -9.272, "lowest_empty_eV": 0.209}, "etchant_with_its_waters": {"molecules": "OCl⁻ + 3 H₂O", "highest_filled_eV": -9.177, "imaginary_modes_counted_as_real_per_cm": ["35i"]}}, "mechanism": "oxidation in one step", "lowest_path_found": [{"point": "the reactants' complex", "molecules": "Si₁₀H₁₄F₂ + OCl⁻ + 3 H₂O", "free_energy_at_25_C_kJ_per_mol": {"ωB97M-V": 32.7, "PBE0-D3(BJ)": 43.9, "r²SCAN-D4": 34.8, "LC-ωPBE-D3(BJ)": 39.3, "ωB97M-V in C-PCM": 33.6}, "energy_without_thermal_terms_by_ωB97M-V_kJ_per_mol": -43.2, "centre": "Si2", "centre's_charge": 1.2, "centre's_neighbours": [{"atoms": "Si2–Si11", "group": "SiH(Si)(Si), which leaves", "length_ang": 2.344, "bond_order": 0.93, "charge": -0.03}, {"atoms": "Si2–F1", "group": "F", "length_ang": 1.625, "bond_order": 0.63, "charge": -0.57, "hydrogen_bonds_accepted": 0, "angle_from_the_leaving_atom": 114}, {"atoms": "Si2–F3", "group": "F", "length_ang": 1.64, "bond_order": 0.61, "charge": -0.59, "hydrogen_bonds_accepted": 0, "angle_from_the_leaving_atom": 106}, {"atoms": "Si2–Si4", "group": "SiH(Si)(Si)", "length_ang": 2.344, "bond_order": 0.93, "charge": -0.03, "angle_from_the_leaving_atom": 115}]}, {"point": "saddle 1", "what": "Between the two ends of its descents, Si2–O13 forms, Si11–O13 forms, Si2–Si11 breaks and O13–Cl14 breaks.", "unstable_mode_per_cm": "146i", "that_mode_mostly_changes": ["Si2–O13"], "free_energy_at_25_C_kJ_per_mol": {"ωB97M-V": 32.1, "PBE0-D3(BJ)": 44.5, "r²SCAN-D4": 30.7, "LC-ωPBE-D3(BJ)": 42.8, "ωB97M-V in C-PCM": 38.3}, "energy_without_thermal_terms_by_ωB97M-V_kJ_per_mol": -34.3, "note": "By ωB97M-V, with the thermal terms, it lies under a neighbouring minimum, and so is no barrier from that side.", "centre": "Si2", "centre's_charge": 1.23, "centre's_neighbours": [{"atoms": "Si2–Si11", "group": "SiH(Si)(Si), which leaves", "length_ang": 2.356, "bond_order": 0.91, "charge": -0.03}, {"atoms": "Si2–F1", "group": "F", "length_ang": 1.631, "bond_order": 0.61, "charge": -0.58, "hydrogen_bonds_accepted": 0, "angle_from_the_leaving_atom": 119}, {"atoms": "Si2–F3", "group": "F", "length_ang": 1.631, "bond_order": 0.61, "charge": -0.58, "hydrogen_bonds_accepted": 0, "angle_from_the_leaving_atom": 119}, {"atoms": "Si2–Si4", "group": "SiH(Si)(Si)", "length_ang": 2.385, "bond_order": 0.87, "charge": -0.06, "angle_from_the_leaving_atom": 107}, {"atoms": "Si2–O13", "group": "O(Cl)", "length_ang": 2.408, "bond_order": 0.18, "charge": -0.72, "hydrogen_bonds_accepted": 3, "angle_from_the_leaving_atom": 77}], "other_changing_bonds": [{"atoms": "Si11–O13", "length_ang": 2.96, "bond_order": 0}]}, {"point": "the products' complex", "molecules": "Si₁₀H₁₆O₂F₂ + Cl⁻ + 2 H₂O", "free_energy_at_25_C_kJ_per_mol": {"ωB97M-V": -468.8, "PBE0-D3(BJ)": -440.0, "r²SCAN-D4": -459.1, "LC-ωPBE-D3(BJ)": -455.5, "ωB97M-V in C-PCM": -482.6}, "energy_without_thermal_terms_by_ωB97M-V_kJ_per_mol": -555.7, "centre": "Si2", "centre's_charge": 1.62, "centre's_neighbours": [{"atoms": "Si2–Si11", "group": "SiH(O)(Si)(Si), which leaves", "length_ang": 3.132, "bond_order": 0, "charge": 0.71}, {"atoms": "Si2–F1", "group": "F", "length_ang": 1.641, "bond_order": 0.6, "charge": -0.59, "hydrogen_bonds_accepted": 0}, {"atoms": "Si2–F3", "group": "F", "length_ang": 1.695, "bond_order": 0.51, "charge": -0.64, "hydrogen_bonds_accepted": 0}, {"atoms": "Si2–Si4", "group": "SiH(Si)(Si)", "length_ang": 2.348, "bond_order": 0.87, "charge": -0.06}, {"atoms": "Si2–O13", "group": "O(Si)", "length_ang": 1.644, "bond_order": 0.71, "charge": -1.0, "hydrogen_bonds_accepted": 0}, {"atoms": "Si2–O16", "group": "OH₂", "length_ang": 1.953, "bond_order": 0.37, "charge": -0.72, "hydrogen_bonds_accepted": 0}]}], "barrier": {"at_25_C_kJ_per_mol": {"ωB97M-V": 32.7, "PBE0-D3(BJ)": 44.5, "r²SCAN-D4": 34.8, "LC-ωPBE-D3(BJ)": 42.8, "ωB97M-V in C-PCM": 38.3}, "range_over_the_methods_kJ_per_mol": 11.8, "that_range_as_percent_of_ωB97M-V's_barrier": 36, "by_ωB97M-V_it_runs": "from the separate reactants to the reactants' complex", "its_parts_by_ωB97M-V_kJ_per_mol": {"energy_in_a_vacuum": -100.8, "the_continuum": 57.6, "zero_point_energy": 13.4, "thermal_enthalpy": -1.8, "minus_T_times_entropy": 64.3}, "the_same_rise_by_the_structures'_B3LYP-D4_kJ_per_mol": 44.3}, "rates": [{"celsius": 25, "barrier_by_ωB97M-V_kJ_per_mol": 32.7, "log10_of_the_rate_per_second_with_1_mol_per_L_of_etchant": {"ωB97M-V": 7.1, "PBE0-D3(BJ)": 5.0, "r²SCAN-D4": 6.7, "LC-ωPBE-D3(BJ)": 5.3, "ωB97M-V in C-PCM": 6.1}}, {"celsius": 80, "barrier_by_ωB97M-V_kJ_per_mol": 44.2, "log10_of_the_rate_per_second_with_1_mol_per_L_of_etchant": {"ωB97M-V": 6.3, "PBE0-D3(BJ)": 4.7, "r²SCAN-D4": 6.0, "LC-ωPBE-D3(BJ)": 5.0, "ωB97M-V in C-PCM": 5.6}}], "another_path": {"mechanism": "oxidation in several steps", "points": ["the reactants' complex", {"point": "held point 1", "what": "No lower saddle was found for this part, in which Si2–O13 forms. In its place this is the structure relaxed with Si2–O13 held apart, from which DFT falls to the bonded side when it's let go.", "force_left_on_that_bond_eV_per_ang": 0.14, "free_energy_at_25_C_kJ_per_mol": {"ωB97M-V": 39.7, "PBE0-D3(BJ)": 44.2, "r²SCAN-D4": 38.4, "LC-ωPBE-D3(BJ)": 43.6, "ωB97M-V in C-PCM": 41.2}, "energy_without_thermal_terms_by_ωB97M-V_kJ_per_mol": -30.3, "centre": "Si2", "centre's_charge": 1.21, "centre's_neighbours": [{"atoms": "Si2–Si11", "group": "SiH(Si)(Si), which leaves", "length_ang": 2.347, "bond_order": 0.93, "charge": -0.04}, {"atoms": "Si2–F1", "group": "F", "length_ang": 1.635, "bond_order": 0.61, "charge": -0.59, "hydrogen_bonds_accepted": 0, "angle_from_the_leaving_atom": 107}, {"atoms": "Si2–F3", "group": "F", "length_ang": 1.623, "bond_order": 0.64, "charge": -0.57, "hydrogen_bonds_accepted": 0, "angle_from_the_leaving_atom": 112}, {"atoms": "Si2–Si4", "group": "SiH(Si)(Si)", "length_ang": 2.348, "bond_order": 0.93, "charge": -0.03, "angle_from_the_leaving_atom": 114}, {"atoms": "Si2–O13", "group": "O(Cl)", "length_ang": 3.765, "bond_order": 0, "charge": -0.77, "hydrogen_bonds_accepted": 2, "angle_from_the_leaving_atom": 83}]}, {"point": "intermediate 1", "what": "an adduct", "molecules": "Si₁₀H₁₄OClF₂⁻ + 3 H₂O", "free_energy_at_25_C_kJ_per_mol": {"ωB97M-V": -14.0, "PBE0-D3(BJ)": -2.4, "r²SCAN-D4": -14.6, "LC-ωPBE-D3(BJ)": -3.9, "ωB97M-V in C-PCM": -15.6}, "energy_without_thermal_terms_by_ωB97M-V_kJ_per_mol": -89.0, "centre": "Si2", "centre's_charge": 1.21, "centre's_neighbours": [{"atoms": "Si2–Si11", "group": "SiH(Si)(Si), which leaves", "length_ang": 2.387, "bond_order": 0.84, "charge": -0.03}, {"atoms": "Si2–F1", "group": "F", "length_ang": 1.658, "bond_order": 0.59, "charge": -0.6, "hydrogen_bonds_accepted": 0, "angle_from_the_leaving_atom": 130}, {"atoms": "Si2–F3", "group": "F", "length_ang": 1.753, "bond_order": 0.45, "charge": -0.62, "hydrogen_bonds_accepted": 1, "angle_from_the_leaving_atom": 90}, {"atoms": "Si2–Si4", "group": "SiH(Si)(Si)", "length_ang": 2.353, "bond_order": 0.9, "charge": -0.03, "angle_from_the_leaving_atom": 113}, {"atoms": "Si2–O13", "group": "O(Cl)", "length_ang": 1.823, "bond_order": 0.51, "charge": -0.7, "hydrogen_bonds_accepted": 1, "angle_from_the_leaving_atom": 82}]}, {"point": "saddle 2", "what": "Between the two ends of its descents, Si11–O13 forms, Si2–Si11 breaks and O13–Cl14 breaks.", "unstable_mode_per_cm": "190i", "that_mode_mostly_changes": ["O13–Cl14", "Si11–O13"], "free_energy_at_25_C_kJ_per_mol": {"ωB97M-V": 1.9, "PBE0-D3(BJ)": 5.0, "r²SCAN-D4": -17.7, "LC-ωPBE-D3(BJ)": 22.1, "ωB97M-V in C-PCM": 1.3}, "energy_without_thermal_terms_by_ωB97M-V_kJ_per_mol": -74.7, "centre": "Si2", "centre's_charge": 1.25, "centre's_neighbours": [{"atoms": "Si2–Si11", "group": "SiH(Si)(Si), which leaves", "length_ang": 2.432, "bond_order": 0.75, "charge": -0.01}, {"atoms": "Si2–F1", "group": "F", "length_ang": 1.67, "bond_order": 0.57, "charge": -0.58, "hydrogen_bonds_accepted": 1, "angle_from_the_leaving_atom": 137}, {"atoms": "Si2–F3", "group": "F", "length_ang": 1.729, "bond_order": 0.47, "charge": -0.61, "hydrogen_bonds_accepted": 1, "angle_from_the_leaving_atom": 89}, {"atoms": "Si2–Si4", "group": "SiH(Si)(Si)", "length_ang": 2.346, "bond_order": 0.9, "charge": -0.04, "angle_from_the_leaving_atom": 111}, {"atoms": "Si2–O13", "group": "O(Cl)", "length_ang": 1.763, "bond_order": 0.58, "charge": -0.68, "hydrogen_bonds_accepted": 1, "angle_from_the_leaving_atom": 75}], "other_changing_bonds": [{"atoms": "Si11–O13", "length_ang": 2.616, "bond_order": 0.1}, {"atoms": "O13–Cl14", "length_ang": 1.84, "bond_order": 0.84}]}, "the products' complex"], "barrier_at_25_C_kJ_per_mol": {"ωB97M-V": 39.7, "PBE0-D3(BJ)": 44.2, "r²SCAN-D4": 38.4, "LC-ωPBE-D3(BJ)": 43.6, "ωB97M-V in C-PCM": 41.2}}, "net_reaction": {"about": "That bond's reaction with the neutral reagent, between separate molecules in the continuum with no explicit water, each at 1 mol/L but for water, which is pure. The path's own products may differ from these, as by taking up water. Against eight measured equilibria, ωB97M-V's net reactions are 28 kJ/mol (109%) too favourable for the four in which HF replaces a borate's OH, and 6 (47%) off on average for the rest.", "smiles": "F[Si]1(F)[SiH]2[SiH2][SiH]3[SiH2][SiH]([SiH2]2)[SiH2][SiH]1[SiH2]3 + OCl >> Cl + F[Si]1(F)O[SiH]2[SiH2][SiH]3[SiH2][SiH]([SiH2]2)[SiH2][SiH]1[SiH2]3", "free_energy_at_25_C_kJ_per_mol": {"ωB97M-V": -434.1, "PBE0-D3(BJ)": -410.0, "r²SCAN-D4": -427.5, "LC-ωPBE-D3(BJ)": -427.5, "CCSD(T)": -435.7, "ωB97M-V in C-PCM": -439.2}, "energy_without_thermal_terms_by_ωB97M-V_kJ_per_mol": -440.5}, "other_saddles_or_held_points": {"about": "These are the structures' own B3LYP-D4 energies, with no thermal terms, above the reactants' complex. None is on the paths above.", "list": [{"between": ["the products' complex", "an adduct"], "is_a_saddle": true, "energy_kJ_per_mol": 2.0, "changing_bonds_ang": ["Si–Si 3.46", "Si–Cl 3.38"]}, {"between": ["an intermediate with the bond broken and a new group on the centre", "an adduct"], "is_a_saddle": true, "energy_kJ_per_mol": 4.3, "changing_bonds_ang": ["Si–Si 3.00"]}, {"between": ["the products' complex", "an intermediate with the bond broken and a new group on the centre"], "is_a_saddle": true, "energy_kJ_per_mol": 7.3, "changing_bonds_ang": ["Si–O 2.93", "O–Cl 1.79"]}, {"between": ["the reactants' complex", "an adduct"], "is_a_saddle": true, "energy_kJ_per_mol": 12.0, "changing_bonds_ang": ["Si–O 2.26", "O–H 1.44", "O–H 1.06"]}]}, "starts_in_the_search": 9330, "doubts": ["Some of these results are doubtful; see the notes after them."], "series": ["A bond on an edge of a ten-atom cage cut from silicon and capped with H, as on a (100) face, in which what changes is the centre's groups", "Si–Si bonds of a centre with F in cages cut from silicon, in which what changes is the site", "SiF₂–Si on an edge of a ten-atom cage cut from silicon and capped with H, as on a (100) face with each etchant"], "structures_ang": {"the separate cluster": ["F -0.947 2.317 -2.902", "Si 0.099 1.956 -1.706", "F 1.223 3.128 -1.841", "Si 1.082 -0.136 -2.120", "Si -0.638 -1.732 -2.007", "Si -1.687 -1.630 0.091", "Si -0.101 -2.027 1.776", "Si 1.587 -0.398 1.684", "Si 2.649 -0.502 -0.408", "Si 0.638 1.725 2.015", "Si -0.984 2.141 0.367", "Si -2.651 0.487 0.412", "H 1.729 -0.119 -3.462", "H -0.054 -3.086 -2.210", "H -1.624 -1.478 -3.092", "H -2.758 -2.667 0.150", "H 0.496 -3.379 1.594", "H -0.765 -1.987 3.108", "H 2.594 -0.653 2.754", "H 3.726 0.521 -0.493", "H 3.261 -1.846 -0.592", "H 1.689 2.777 1.952", "H -0.007 1.783 3.355", "H -1.562 3.508 0.496", "H -3.341 0.531 1.730", "H -3.653 0.766 -0.652"], "the reactants' complex": ["F -0.020 0.008 2.872", "Si 0.876 0.453 1.592", "F 2.177 1.118 2.338", "Si 1.703 -1.361 0.360", "Si 0.166 -2.176 -1.206", "Si -0.738 -0.404 -2.442", "Si 1.066 0.487 -3.663", "Si 2.697 1.329 -2.195", "Si 3.494 -0.415 -0.836", "Si 1.757 3.031 -0.875", "Si -0.079 2.176 0.322", "Si -1.632 1.403 -1.249", "O -1.904 -0.939 0.795", "Cl -3.253 -1.630 0.026", "O -3.212 -1.558 4.216", "O -3.096 0.685 2.500", "O -1.327 -2.833 2.539", "H 2.191 -2.416 1.293", "H -0.815 -3.121 -0.630", "H 0.991 -2.958 -2.178", "H -1.745 -0.921 -3.413", "H 0.601 1.587 -4.554", "H 1.683 -0.562 -4.522", "H 3.837 1.896 -2.975", "H 4.530 0.100 0.102", "H 4.125 -1.456 -1.693", "H 2.780 3.577 0.060", "H 1.300 4.141 -1.757", "H -0.645 3.214 1.231", "H -2.985 1.196 -0.691", "H -1.748 2.514 -2.244", "H -3.246 -0.721 3.700", "H -2.557 -2.094 3.716", "H -2.604 0.116 1.829", "H -2.426 1.279 2.866", "H -0.457 -2.638 2.916", "H -1.483 -2.111 1.854"], "saddle 1": ["F -0.194 1.350 -2.636", "Si -0.791 0.355 -1.490", "F -2.113 -0.418 -2.052", "Si -1.890 1.993 -0.150", "Si -0.364 3.521 0.765", "Si 1.152 2.362 2.126", "Si -0.012 1.309 3.870", "Si -1.600 -0.172 2.981", "Si -3.088 1.012 1.611", "Si -0.506 -1.782 1.674", "Si 0.707 -0.808 -0.091", "Si 2.228 0.732 0.830", "O 0.226 -1.240 -2.980", "Cl -0.336 -1.172 -4.597", "O -1.182 -3.415 -2.021", "O 2.093 -3.299 -3.147", "O 2.622 0.122 -3.197", "H -2.849 2.740 -1.021", "H -1.076 4.555 1.568", "H 0.377 4.223 -0.321", "H 2.170 3.297 2.689", "H -0.691 2.330 4.715", "H 0.944 0.564 4.737", "H -2.335 -0.850 4.088", "H -4.121 0.081 1.076", "H -3.790 2.055 2.411", "H 0.461 -2.537 2.520", "H -1.496 -2.756 1.140", "H 1.488 -1.880 -0.760", "H 3.016 1.385 -0.251", "H 3.180 -0.033 1.684", "H -0.503 -4.097 -1.915", "H -0.686 -2.630 -2.357", "H 1.441 -2.566 -3.042", "H 2.469 -3.406 -2.261", "H 1.761 -0.354 -3.115", "H 3.287 -0.573 -3.083"], "the products' complex": ["F -3.181 0.507 1.566", "Si -2.062 -0.142 0.556", "F -3.231 -1.165 -0.125", "Si -1.496 0.744 -1.543", "Si 0.545 1.897 -1.537", "Si 2.306 0.457 -0.962", "Si 2.447 -1.186 -2.633", "Si 0.465 -2.444 -2.668", "Si -1.340 -1.004 -3.104", "Si 0.301 -3.593 -0.626", "Si 0.269 -2.127 1.214", "Si 2.091 -0.639 1.104", "O -1.192 -1.355 1.243", "Cl -1.124 3.815 4.535", "O -1.460 3.645 1.461", "O -0.803 1.105 1.377", "O -0.407 0.857 3.958", "H -2.593 1.654 -1.991", "H 0.509 3.078 -0.632", "H 0.830 2.402 -2.911", "H 3.581 1.236 -0.944", "H 3.608 -2.084 -2.376", "H 2.658 -0.539 -3.959", "H 0.539 -3.449 -3.770", "H -2.610 -1.778 -3.162", "H -1.110 -0.422 -4.459", "H 1.487 -4.488 -0.508", "H -0.921 -4.446 -0.606", "H 0.366 -2.906 2.478", "H 3.308 -1.492 1.255", "H 2.083 0.326 2.236", "H -1.353 3.797 2.437", "H -0.780 4.194 1.041", "H -0.630 0.946 2.359", "H -1.045 2.082 1.327", "H -0.593 1.792 4.234", "H 0.538 0.724 4.133"], "held point 1": ["F -0.507 3.790 1.224", "Si -0.220 2.180 1.265", "F 0.364 1.989 2.767", "Si -2.292 1.135 0.910", "Si -2.183 -1.130 0.304", "Si -0.563 -1.439 -1.362", "Si -1.365 -0.321 -3.266", "Si -1.591 1.969 -2.791", "Si -3.083 2.268 -0.998", "Si 0.536 2.827 -2.278", "Si 1.391 1.730 -0.382", "Si 1.554 -0.560 -0.872", "O 0.518 -1.353 2.339", "Cl -0.439 -1.266 3.740", "O 2.914 -0.553 2.984", "O 1.011 -3.829 1.723", "O 3.698 -3.186 2.309", "H -3.192 1.379 2.072", "H -3.499 -1.403 -0.347", "H -2.058 -2.051 1.454", "H -0.430 -2.895 -1.660", "H -0.425 -0.494 -4.409", "H -2.685 -0.883 -3.666", "H -2.122 2.683 -3.989", "H -3.241 3.720 -0.712", "H -4.415 1.724 -1.382", "H 1.446 2.605 -3.436", "H 0.459 4.291 -2.021", "H 2.702 2.309 0.028", "H 2.375 -0.660 -2.113", "H 2.259 -1.306 0.195", "H 1.966 -0.807 2.730", "H 3.193 0.087 2.313", "H 0.756 -2.873 1.948", "H 0.827 -3.925 0.777", "H 2.803 -3.507 2.055", "H 3.538 -2.246 2.548"], "intermediate 1": ["F -0.192 -2.092 2.375", "Si 0.016 -1.173 1.010", "F 1.630 -0.807 1.589", "Si 0.766 -2.291 -0.919", "Si -0.710 -1.913 -2.705", "Si -1.037 0.390 -3.025", "Si 1.041 1.329 -3.584", "Si 2.556 0.995 -1.822", "Si 2.819 -1.319 -1.509", "Si 1.693 2.093 0.067", "Si -0.375 1.157 0.668", "Si -1.852 1.494 -1.118", "O -1.773 -1.263 0.669", "Cl -2.545 -2.829 0.590", "O -1.256 0.332 4.685", "O 1.458 0.577 4.059", "O -3.187 -0.087 2.750", "H 0.955 -3.758 -0.717", "H -2.016 -2.594 -2.504", "H -0.121 -2.458 -3.963", "H -1.983 0.596 -4.163", "H 0.889 2.788 -3.852", "H 1.560 0.697 -4.830", "H 3.872 1.599 -2.189", "H 3.329 -1.892 -2.789", "H 3.854 -1.581 -0.470", "H 1.522 3.532 -0.293", "H 2.663 2.037 1.194", "H -0.891 1.841 1.888", "H -1.951 2.945 -1.455", "H -3.228 1.028 -0.791", "H -1.386 -0.399 5.306", "H -1.935 0.189 3.981", "H 1.612 0.087 3.230", "H 0.496 0.471 4.235", "H -3.562 0.750 2.437", "H -2.733 -0.471 1.965"], "saddle 2": ["F -0.160 -2.163 2.337", "Si 0.004 -1.113 1.049", "F 1.544 -0.663 1.691", "Si 0.748 -2.234 -0.873", "Si -0.742 -1.902 -2.654", "Si -1.039 0.389 -3.073", "Si 1.050 1.304 -3.630", "Si 2.543 1.025 -1.839", "Si 2.807 -1.279 -1.466", "Si 1.660 2.154 0.022", "Si -0.427 1.238 0.598", "Si -1.872 1.555 -1.214", "O -1.741 -1.014 0.816", "Cl -2.760 -2.544 0.750", "O -1.104 -0.683 4.630", "O 1.237 0.804 4.147", "O -3.190 0.129 2.964", "H 0.932 -3.697 -0.635", "H -2.054 -2.554 -2.397", "H -0.177 -2.519 -3.890", "H -1.968 0.556 -4.231", "H 0.902 2.753 -3.945", "H 1.589 0.632 -4.847", "H 3.862 1.623 -2.204", "H 3.334 -1.892 -2.720", "H 3.820 -1.515 -0.399", "H 1.497 3.589 -0.359", "H 2.610 2.106 1.166", "H -0.957 1.939 1.804", "H -1.951 2.997 -1.590", "H -3.254 1.106 -0.891", "H -0.795 -1.418 4.074", "H -1.868 -0.321 4.121", "H 1.514 0.369 3.321", "H 0.391 0.354 4.369", "H -3.247 1.088 2.842", "H -2.737 -0.200 2.157"]}, "notes_on_the_results": {"doubts": ["The highest point of the climb is the reactants' complex, and no saddle, so the barrier is only a rough one."]}, "run_times": ["search by a learned potential (OrbMol-v2) plus a model of solvation (37 atoms): 815 s on 32 vCPUs (Intel Xeon).", "convergence of saddles, with the descents to their ends, by B3LYP-D4 in C-PCM water, in PySCF, 10 runs (37 atoms): 1,218 to 5,310 s each on 32 vCPUs (AMD EPYC, Intel Xeon).", "relaxation of the lowest candidates by B3LYP-D4 in C-PCM water, in PySCF, 3 runs (37 atoms): 1,457 to 2,113 s each on 32 vCPUs (AMD EPYC).", "vibrations by B3LYP-D4 in C-PCM water, in PySCF, 14 runs (26 to 37 atoms): 917 to 2,716 s each on 32 vCPUs (AMD EPYC, Intel Xeon).", "def2-TZVPD single points in PySCF, in four functionals in SMD water, and in ωB97M-V also in C-PCM and a vacuum, 8 runs (37 atoms): 997 to 2,005 s each on 16 vCPUs (AMD EPYC).", "search by a learned potential (OrbMol-v2) plus a model of solvation, 3 runs (11 to 27 atoms): 43 to 164 s each on 16 vCPUs (AMD EPYC).", "relaxation of the lowest candidates by B3LYP-D4 in C-PCM water, in PySCF, 2 runs (26 to 27 atoms): 85 to 118 s each on 16 vCPUs (AMD EPYC).", "relaxation of the lowest candidates by B3LYP-D4 in C-PCM water, in PySCF, 3 runs (2 to 11 atoms): 16 to 142 s each on 4 vCPUs (AMD EPYC, Intel Xeon).", "vibrations by B3LYP-D4 in C-PCM water, in PySCF, 3 runs (2 to 11 atoms): 7 to 135 s each on 4 vCPUs (AMD EPYC).", "search by a learned potential (OrbMol-v2) plus a model of solvation, 2 runs (2 to 3 atoms): 9 to 51 s each on 4 vCPUs (AMD EPYC).", "def2-TZVPD single points in PySCF, in four functionals in SMD water, and in ωB97M-V also in C-PCM and a vacuum, 2 runs (26 to 27 atoms): 649 to 669 s each on 8 vCPUs (AMD EPYC, Intel Xeon).", "def2-TZVPD single points in PySCF, in four functionals in SMD water, and in ωB97M-V also in C-PCM and a vacuum, 3 runs (2 to 11 atoms): 9 to 129 s each on 4 vCPUs (AMD EPYC)."]}